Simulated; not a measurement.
{"material": "amorphous P₀.₇Hf₀.₃O₂.₃₅ on 4H-SiC", "family": "amorphous insulators on GaN and silicon carbide", "design": {"channel": "4H-SiC", "host": "P", "guest": "Hf", "share": 0.3, "nitrogen": 0}, "what": "one cell of amorphous P₀.₇Hf₀.₃O₂.₃₅", "formula": "Hf10O75P22", "method": "Quenched from the melt with the learned potential PET-MAD, which also gave the vibrations, and relaxed with its cell in r²SCAN (our DFT code). The gap with vibrations is from one snapshot, so its difference from the gap at rest is noisy. A gap is at Γ. It passes over one filled level for every 20 anions, and up to as many empty ones that are spread over fewer than ten atoms. The optical permittivity is from r²SCAN in VASP.", "check_against_measurements": {"summary": "Barriers for holes were compared with 18 photoemission values from three groups, mostly of simple oxides on GaN. A change of insulator within one group's values was 0.63 eV off, against 1.03 eV for predicting no change, but among the metal oxides alone it was hardly better than predicting no change. Barriers for electrons failed the same check (1.6 eV off, no better than no change), and oxynitrides, the interface's own dipole and the other properties are unchecked.", "properties": {"barrier for holes": {"bar": "missed, with an error in a change of 0.63 eV, where 0.5 was allowed and predicting no change gives 1.03", "least_change_taken_as_resolved": "0.65 eV"}}, "failed": {"barrier for electrons": "an error in a change of 1.63 eV, against a bar of 0.50 and 1.60 for predicting no change"}}, "known_limit": "Against 12 measured cases on GaN and SiC, ten of this method's conduction edges were within about 0.8 eV, as often high as low. MgO's was about 3 eV too low, and that of an oxide of Al and Ti 1.5 eV too high. So a change in the barrier for electrons between insulators was no better than predicting none.", "caveats": ["By our own rule, a cell is partly crystallised if its cations' strongest Bragg peak is over half a perfect crystal's. Glassy ones have 0.15 to 0.4 of it, and some lie between.", "The hybrid's gaps of these glasses can miss those of real films by about 2 eV either way. Silica's is 9.9 eV against a measured 8.9 (Afanas'ev and Stesmans, 2000), and MgO's barriers on GaN are 2.3 eV for holes and 0.1 for electrons, against a measured 1.2 and 2.8 (Supardan and colleagues, 2019)."], "quench_ps": 14.1, "partly_crystallised": false, "density_g_cm3": 3.084, "optical_permittivity_zz": 2.102, "gap_ev": {"r2scan": 5.324, "hse06": 6.512, "dielectric_dependent_pbe0": 9.604, "dielectric_dependent_pbe0_with_vibrations": 9.528}, "cations": {"Hf": {"anions_around": 5.9, "median_bond_angstrom": 2.076}, "P": {"anions_around": 4.0, "median_bond_angstrom": 1.53}}, "largest_force_left_ev_angstrom": 0.027, "structure_from_learned_potential": {"lattice_angstrom": [[12.563, 0.0, 0.0], [0.0, 12.563, 0.0], [0.0, 0.0, 12.563]], "sites_fractional": [["Hf", 0.9431, 0.2026, 0.1923], ["O", 0.7009, 0.2978, 0.3571], ["O", 0.4783, 0.2519, 0.8988], ["Hf", 0.4656, 0.8342, 0.5449], ["O", 0.2962, 0.4973, 0.7092], ["O", 0.7668, 0.5048, 0.2839], ["O", 0.6017, 0.129, 0.6063], ["O", 0.4562, 0.9235, 0.0441], ["O", 0.1814, 0.7323, 0.2374], ["O", 0.5612, 0.7962, 0.8359], ["O", 0.9151, 0.684, 0.2603], ["O", 0.1929, 0.4361, 0.1703], ["O", 0.8334, 0.4034, 0.4637], ["O", 0.4519, 0.1434, 0.4527], ["P", 0.1839, 0.8433, 0.1911], ["Hf", 0.1708, 0.5733, 0.2469], ["O", 0.5936, 0.5067, 0.441], ["O", 0.2451, 0.6119, 0.5503], ["Hf", 0.6063, 0.1941, 0.4584], ["P", 0.531, 0.6797, 0.8591], ["O", 0.4156, 0.6686, 0.8079], ["Hf", 0.3068, 0.9464, 0.9822], ["P", 0.3279, 0.754, 0.7714], ["O", 0.9, 0.2394, 0.3642], ["O", 0.9251, 0.8998, 0.6156], ["O", 0.0523, 0.5685, 0.3468], ["O", 0.9483, 0.9121, 0.9913], ["P", 0.0494, 0.9625, 0.05], ["O", 0.7579, 0.8707, 0.3449], ["O", 0.7151, 0.5791, 0.6082], ["O", 0.3678, 0.8113, 0.6735], ["O", 0.8829, 0.0401, 0.3616], ["P", 0.8115, 0.8842, 0.6213], ["P", 0.3736, 0.0607, 0.4135], ["O", 0.3829, 0.0478, 0.291], ["O", 0.7638, 0.802, 0.535], ["O", 0.9077, 0.7301, 0.0654], ["O", 0.8232, 0.8954, 0.1475], ["O", 0.699, 0.6871, 0.3923], ["P", 0.6065, 0.6049, 0.6536], ["Hf", 0.6767, 0.8995, 0.8554], ["O", 0.7986, 0.408, 0.9285], ["Hf", 0.7439, 0.0122, 0.2609], ["P", 0.6357, 0.0244, 0.6512], ["P", 0.3325, 0.602, 0.4667], ["O", 0.257, 0.0983, 0.4224], ["O", 0.6059, 0.6088, 0.779], ["P", 0.9658, 0.1174, 0.4023], ["O", 0.3997, 0.701, 0.4631], ["O", 0.5417, 0.6427, 0.9677], ["P", 0.7026, 0.3909, 0.9895], ["P", 0.5149, 0.455, 0.5153], ["P", 0.9813, 0.666, 0.3799], ["O", 0.021, 0.0649, 0.1045], ["P", 0.2107, 0.5693, 0.6769], ["O", 0.2789, 0.0708, 0.1055], ["O", 0.7413, 0.9894, 0.5912], ["O", 0.5886, 0.843, 0.4431], ["O", 0.7785, 0.8262, 0.9586], ["O", 0.3064, 0.8283, 0.8633], ["O", 0.8136, 0.1271, 0.1713], ["O", 0.5522, 0.9369, 0.6384], ["O", 0.7669, 0.2196, 0.5183], ["O", 0.6121, 0.9732, 0.1688], ["O", 0.096, 0.5558, 0.6726], ["O", 0.2662, 0.8434, 0.1048], ["O", 0.1892, 0.9303, 0.2728], ["O", 0.6264, 0.9919, 0.9739], ["O", 0.3993, 0.496, 0.4896], ["P", 0.1824, 0.317, 0.1373], ["O", 0.6564, 0.2737, 0.0095], ["O", 0.8955, 0.6204, 0.4505], ["O", 0.5555, 0.7033, 0.6119], ["O", 0.5874, 0.427, 0.9473], ["O", 0.7044, 0.4413, 0.1072], ["O", 0.3404, 0.0781, 0.9077], ["O", 0.7626, 0.8461, 0.7277], ["O", 0.0472, 0.1345, 0.305], ["O", 0.864, 0.5493, 0.1185], ["O", 0.0702, 0.8673, 0.1329], ["O", 0.5023, 0.1129, 0.0775], ["O", 0.521, 0.3373, 0.5151], ["O", 0.8703, 0.3583, 0.1837], ["O", 0.4649, 0.3216, 0.0798], ["O", 0.2438, 0.2941, 0.0353], ["Hf", 0.7546, 0.5456, 0.4476], ["P", 0.7015, 0.8032, 0.4249], ["O", 0.6516, 0.0835, 0.3619], ["O", 0.1368, 0.9651, 0.9698], ["O", 0.6625, 0.0338, 0.7694], ["O", 0.3901, 0.9531, 0.4716], ["P", 0.5339, 0.314, 0.9833], ["O", 0.5348, 0.5019, 0.6319], ["P", 0.8, 0.2921, 0.4282], ["P", 0.8562, 0.8459, 0.047], ["P", 0.9398, 0.6436, 0.1478], ["Hf", 0.2279, 0.0897, 0.2606], ["O", 0.2297, 0.6873, 0.7422], ["O", 0.0641, 0.2901, 0.1233], ["O", 0.2846, 0.5754, 0.3582], ["O", 0.0514, 0.6084, 0.1294], ["Hf", 0.3645, 0.1819, 0.0192], ["O", 0.2287, 0.2498, 0.2286], ["O", 0.0071, 0.1248, 0.5091], ["P", 0.8033, 0.4564, 0.1826], ["P", 0.5484, 0.0006, 0.0694], ["O", 0.0333, 0.7654, 0.4061]]}, "structure_after_r2scan": {"lattice_angstrom": [[12.703, 0.575, -0.251], [0.575, 12.557, -0.435], [-0.251, -0.435, 12.419]], "sites_fractional": [["Hf", 0.9255, 0.1921, 0.1718], ["O", 0.6971, 0.2893, 0.356], ["O", 0.4328, 0.256, 0.9334], ["Hf", 0.4832, 0.8475, 0.563], ["O", 0.3342, 0.5026, 0.6646], ["O", 0.7815, 0.4965, 0.2716], ["O", 0.6107, 0.1314, 0.6112], ["O", 0.4546, 0.9125, 0.0564], ["O", 0.1451, 0.7377, 0.2167], ["O", 0.5734, 0.7932, 0.8407], ["O", 0.9077, 0.6694, 0.2472], ["O", 0.1896, 0.4261, 0.2028], ["O", 0.8343, 0.3933, 0.4604], ["O", 0.4595, 0.1547, 0.4551], ["P", 0.1732, 0.8476, 0.1931], ["Hf", 0.1722, 0.5808, 0.2413], ["O", 0.6114, 0.504, 0.4243], ["O", 0.2637, 0.6386, 0.5312], ["Hf", 0.612, 0.1953, 0.4617], ["P", 0.5584, 0.6767, 0.8581], ["O", 0.443, 0.6624, 0.8053], ["Hf", 0.3021, 0.9363, 0.9968], ["P", 0.3509, 0.751, 0.7724], ["O", 0.8957, 0.2249, 0.3558], ["O", 0.9364, 0.8864, 0.6308], ["O", 0.0688, 0.5876, 0.3492], ["O", 0.9519, 0.8872, 0.9812], ["P", 0.0394, 0.962, 0.0325], ["O", 0.7545, 0.8606, 0.3432], ["O", 0.7353, 0.5735, 0.6], ["O", 0.3888, 0.8145, 0.6846], ["O", 0.8873, 0.0249, 0.3613], ["P", 0.8244, 0.8758, 0.6288], ["P", 0.3826, 0.0706, 0.4314], ["O", 0.3817, 0.0312, 0.3108], ["O", 0.7823, 0.7967, 0.5327], ["O", 0.9048, 0.7114, 0.0496], ["O", 0.8435, 0.8862, 0.148], ["O", 0.6949, 0.6872, 0.3927], ["P", 0.6299, 0.6095, 0.6472], ["Hf", 0.6712, 0.9082, 0.846], ["O", 0.7024, 0.4178, 0.8985], ["Hf", 0.7502, 0.0001, 0.2613], ["P", 0.6548, 0.0347, 0.6662], ["P", 0.3501, 0.6306, 0.4486], ["O", 0.2662, 0.1153, 0.4422], ["O", 0.6351, 0.6069, 0.7728], ["P", 0.9681, 0.1046, 0.3853], ["O", 0.4167, 0.7241, 0.4631], ["O", 0.5783, 0.6368, 0.9643], ["P", 0.6374, 0.4102, 0.9895], ["P", 0.5308, 0.4681, 0.4955], ["P", 0.9733, 0.6728, 0.3725], ["O", 0.9903, 0.0744, 0.0577], ["P", 0.242, 0.5787, 0.6478], ["O", 0.2668, 0.059, 0.1255], ["O", 0.7519, 0.9847, 0.5987], ["O", 0.5998, 0.8593, 0.4609], ["O", 0.7725, 0.834, 0.9566], ["O", 0.3214, 0.82, 0.8722], ["O", 0.805, 0.1146, 0.1766], ["O", 0.5764, 0.9461, 0.6754], ["O", 0.7746, 0.2178, 0.5186], ["O", 0.6245, 0.9594, 0.1595], ["O", 0.1297, 0.5649, 0.6443], ["O", 0.2567, 0.8348, 0.11], ["O", 0.1941, 0.9207, 0.2911], ["O", 0.5969, 0.9925, 0.9657], ["O", 0.419, 0.5191, 0.4587], ["P", 0.1638, 0.3102, 0.1684], ["O", 0.6156, 0.2927, 0.0247], ["O", 0.902, 0.6139, 0.4376], ["O", 0.5826, 0.7163, 0.6161], ["O", 0.5113, 0.4404, 0.9873], ["O", 0.6788, 0.4691, 0.1002], ["O", 0.328, 0.0658, 0.9291], ["O", 0.7743, 0.842, 0.7306], ["O", 0.0357, 0.1099, 0.279], ["O", 0.8564, 0.5354, 0.0974], ["O", 0.0665, 0.906, 0.141], ["O", 0.4873, 0.1035, 0.1025], ["O", 0.5293, 0.3509, 0.5003], ["O", 0.8378, 0.3411, 0.1375], ["O", 0.433, 0.3193, 0.1237], ["O", 0.2131, 0.278, 0.0597], ["Hf", 0.7673, 0.5437, 0.436], ["P", 0.7064, 0.8037, 0.4278], ["O", 0.6544, 0.0786, 0.3622], ["O", 0.1313, 0.9507, 0.9613], ["O", 0.6929, 0.0525, 0.7836], ["O", 0.4073, 0.9765, 0.5053], ["P", 0.4876, 0.3215, 0.0202], ["O", 0.5508, 0.5208, 0.614], ["P", 0.7982, 0.2835, 0.4262], ["P", 0.8613, 0.8354, 0.0395], ["P", 0.9334, 0.6239, 0.1331], ["Hf", 0.2228, 0.0808, 0.2834], ["O", 0.2576, 0.6884, 0.7322], ["O", 0.0454, 0.3, 0.1618], ["O", 0.2999, 0.6155, 0.3355], ["O", 0.045, 0.5785, 0.121], ["Hf", 0.3451, 0.172, 0.0454], ["O", 0.2167, 0.2392, 0.2547], ["O", 0.0294, 0.1145, 0.4855], ["P", 0.7912, 0.4539, 0.1577], ["P", 0.5408, 0.9913, 0.0742], ["O", 0.9953, 0.7822, 0.4]]}, "run_times": ["r²SCAN and HSE06 on the channel's crystal in our DFT code (8 atoms): 8 s on 16 vCPUs (Intel Xeon).", "melt, quench and vibrations of the glass with PET-MAD, 6 runs (107 atoms): 994 to 3,502 s each on 4 vCPUs (AMD EPYC, Intel Xeon).", "r²SCAN relaxation of the glass in our DFT code, 6 runs (107 atoms): 301 to 985 s each on 16 vCPUs (AMD EPYC, Intel Xeon).", "levels of the glass in our DFT code, once with HSE06 and twice with dielectric-dependent PBE0, 6 runs (107 atoms): 343 to 1,251 s each on 16 vCPUs (AMD EPYC, Intel Xeon).", "melt and quench of the insulator on the channel with PET-MAD, 10 runs (277 atoms): 511 to 1,901 s each on 16 vCPUs (AMD EPYC, Intel Xeon).", "r²SCAN relaxation of the stack in our DFT code, 10 runs (373 atoms): 292 to 598 s each on 16 vCPUs (Intel Xeon)."]}